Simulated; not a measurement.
{"formula": "NaBiZnTe3", "space_group": "P2_1/m", "property": "Bader charges", "method": {"name": "r²SCAN+rVV10, with Bader's analysis of the density", "program": "our DFT code", "known_error": "In our tests on over 100 crystals, our DFT code's and VASP's mean charges of an element differed by 0.01 e in the median, and by about 0.3 e at most, in perchlorates, where our DFT code's match a calculation with all the electrons."}, "notes": ["A Bader charge is not an oxidation state: in a salt it's usually smaller, and in an alloy it also counts how the atoms share the space.", "Our own script averages the atoms' charges, and gives any maximum of the density on a bond between two like atoms of a non-metal or metalloid to those atoms.", "The values leave out spin–orbit coupling.", "The remaining notes are on the crystal's structure and ground state.", "Without spin–orbit coupling, the gap in r²SCAN+rVV10 of a compound of Pb, Bi or Po can be far wider than the real one, as it is in PbTe and Bi₂Te₃.", "With spin–orbit coupling a gap in r²SCAN+rVV10 is usually too narrow, so it needn't be nearer the real one than the gap without."], "structure": {"cell": {"a": 9.073, "b": 4.338, "c": 9.978, "beta": 102.43}, "sites": [["Na", "2e", 0.1887, 0.25, 0.2374], ["Bi", "2e", 0.6679, 0.25, 0.1384], ["Zn", "2e", 0.0811, 0.25, 0.5973], ["Te", "2e", 0.0879, 0.25, 0.8627], ["Te", "2e", 0.5744, 0.25, 0.8316], ["Te", "2e", 0.7786, 0.25, 0.4797]], "relaxed_in": "r²SCAN+rVV10", "starting_structure": "a calculated one from the Alexandria database"}, "values": {"mean_charges_e": {"Na": 0.86, "Bi": 0.86, "Zn": 0.54, "Te": -0.76}, "mean_basin_volumes_Å3": {"Na": 11.0, "Bi": 25.9, "Zn": 16.1, "Te": 45.4}}, "ground_state": {"method": "r²SCAN+rVV10", "program": "our DFT code", "energy_above_hull_meV_per_atom": 64, "magnetic_order": "none"}, "run_times": {"this_property": ["Our DFT code, r²SCAN+rVV10 single point with Bader charges (12 atoms, 100 k-points): 16 s on 16 vCPUs (Intel Xeon)."]}}